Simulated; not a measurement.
{"property": "core-level binding energies and their shifts (XPS)", "surface": "bare Pd(111)", "species": "Hhfac (hexafluoroacetylacetone (enol)), adsorbed whole. 3 of its C are each bonded to 1 Pd of the surface; 1 of its O is bonded to 1 Pd of the surface.", "structure_from": "r²SCAN+rVV10 in our DFT code relaxed it, after a search with a learned potential. It's the lowest structure found in which the adsorbate stays whole, and its reactions, which may lead lower, weren't searched for. In that functional it lies at -1.84 eV from the clean slab and the free adsorbate.", "series": ["Core levels after adsorption of Hhfac on the close-packed faces of bare metals, changing the metal"], "slab": "The slab was cut from the bulk crystal, with 4 atomic layers. The lowest 2 are held at the bulk's places. Here its cell has 64 Pd, 2 O, 5 C, 6 F and 2 H in all, on 1.05 nm², which makes 0.95 of the added species per nm².", "definition": "A binding energy is the energy that takes one electron out of that atom's core shell, with the other electrons relaxed and the nuclei held, as in the main line of an X-ray photoelectron spectrum (XPS). It counts from the Fermi level. For a shift from a gas, the clean face's work function is added. A shift is this line less the other, so that a positive one is a higher binding energy. Its initial-state part is the change in the depth of the shell's Kohn–Sham level without a hole, and its final-state part is the rest, which is negative where the hole is better screened. Satellites, multiplets and vibrations are left out.", "method": "Plane-wave PAW DFT in VASP 6.6.1, in r²SCAN, RPBE and PBEsol, all on that one structure, with a cutoff of 450 eV, real-space projectors, Gaussian smearing of 0.15 eV, a shifted 3×3 mesh, and the Coulomb kernel cut off across the vacuum. The PAW files are Pd, O, C, F and H. Each energy is the difference of two self-consistent total energies, with and without the hole (ΔSCF). The hole is spherical and has no spin, and the rest of the core is frozen. The runs have no spin. The electron goes to the Fermi level. Our own classical correction, for a charge and its mirror image with the calculated dipole, takes out the repulsion of the hole's periodic images. Charges are Bader's, from critic2, and count the hole's own. They're only a rough guide to a shift, since a hole makes its atom's basin swell, and the border between two atoms of one element moves easily. So a species' gain of Bader electrons overstates what the hole draws from the slab, most of all where its atom is bonded to the surface. A bond here is a distance within about 0.4 Å of the sum of two covalent radii.", "scale": "The calculation gives only differences, so each functional is made to match one measured line of each element, which no shift depends on: O 1s at 539.9 eV in H2O gas (as given by Ozaki et al., 2016); C 1s at 290.84 eV in CH4 gas (as given by Wang and Chong, 2025); F 1s at 694.31 eV in HF gas (as given by Beach, 1985); Pd 3d5/2 at 335.08 eV from the Fermi level in palladium (as given by NIST Technical Note 1289).", "known_errors": "Our lab check was on faces of metals, clean and with atoms or small molecules. r²SCAN missed 19 measured shifts of the substrate's own top atoms by 0.07 eV on average, or 20% of their mean size (RPBE by 0.06 eV and PBEsol by 0.06 eV), and by 0.1 at most, and had the right sign in 15 of the 15 of 0.2 eV or more. It missed 34 binding energies by 0.20 eV on average, or 0.05% (RPBE by 0.26 eV and PBEsol by 0.27 eV), and by 0.7 at most. In a change of those from one species or surface to another it missed by 0.29 eV, or 23% of the changes' mean size. That met our own marks. It had no case like this one, with such a species on this sort of substrate, so these values' errors may be larger. On the molecules by which we chose the PAW files, r²SCAN's shifts differed on average from those of all-electron PySCF, whose whole core relaxes, by 0.03 eV for O (2%; 8 molecules; 0.05 eV in the final-state part alone), 0.05 eV for C (1%; 10 molecules; 0.03 eV in the final-state part alone), 0.03 eV for F (3%; 8 molecules; 0.01 eV in the final-state part alone) and 0.12 eV for Pd (in a shift of only 0.0; 2 molecules; 0.01 eV in the final-state part alone). In tests on Al, Cu or Ru, a line moved by 0.02 eV on average and 0.07 at most with the holes twice as far apart, at the same coverage (6 holes, in PBEsol); by 0.01 eV on average and 0.02 at most with a finer k-mesh (6 holes, in PBEsol); by 0.04 eV on average and 0.14 at most with a cutoff of 600 eV and exact projectors (6 holes, in r²SCAN). At the top of a tall species the holes' distance moved one by 0.11 eV. No thicker slab of a metal was tested. No shift of a surface species from a free molecule was checked against measurements, and such a one also has the error of the face's vacuum level. The lines are for this coverage, and include the field of the species in the other cells. In three PBEsol tests outside metals, a quarter of the coverage moved a line by 0.14 to 0.37 eV, or 14 to 27% of the species' change to the vacuum level. A line also depends on its structure: bonds 0.02 Å shorter moved one molecule's Hf 4f by 0.22 eV.", "substrate": {"about": "Its own lines are of a hole in a supercell of 64 atoms of the bulk crystal, at the slab's calculated lattice. The scales' crystals have lattices of their own, so even a pure metal's line can differ a little from the one that sets its scale.", "binding_energy_eV": {"Pd 3d5/2": {"r²SCAN": 335.09, "RPBE": 335.09, "PBEsol": 335.09}}, "clean_face's_work_function_eV": {"r²SCAN": 5.28, "RPBE": 5.08, "PBEsol": 5.4}, "work_function_with_the_species_in_r²SCAN_eV": 5.47}, "lines": [{"line": "O 1s", "atom": "O1", "which_is": "O in Hhfac, bonded to C, and to Pd of the surface", "atoms_like_it_with_itself": 1, "bond_lengths_ang": {"C": [1.33], "surface Pd": [2.15]}, "hydrogen_bonds": ["accepted from O, 1.68 Å from the H"], "height_over_the_clean_face's_outermost_heavy_atom_ang": 2.0, "binding_energy_eV": {"r²SCAN": 530.26, "RPBE": 530.26, "PBEsol": 530.41}, "shifts": [{"from": "free Hhfac's O bonded to C", "eV": {"RPBE": -3.36, "PBEsol": -3.14}, "initial-state_part_in_r²SCAN_eV": -0.17, "final-state_part_in_r²SCAN_eV": -3.2}], "in_r²SCAN": {"bader_charge_without_and_with_the_hole_e": [-1.09, -0.72], "species'_gain_of_bader_electrons_with_the_hole": 0.74, "correction_for_the_hole's_images_already_included_eV": -0.01}}, {"line": "C 1s", "atom": "C2", "which_is": "C in Hhfac, bonded to O and 2 C, and to Pd of the surface", "atoms_like_it_with_itself": 1, "bond_lengths_ang": {"O": [1.33], "C": [1.47, 1.53], "surface Pd": [2.12]}, "height_over_the_clean_face's_outermost_heavy_atom_ang": 2.1, "binding_energy_eV": {"r²SCAN": 285.61, "RPBE": 285.58, "PBEsol": 285.69}, "shifts": [{"from": "free Hhfac's C bonded to O and 2 C (the one at 294.47 eV in r²SCAN, 1.23, 1.43 and 1.54 Å from its heavy neighbours)", "eV": {"r²SCAN": -3.58, "RPBE": -3.45, "PBEsol": -3.27}, "initial-state_part_in_r²SCAN_eV": -0.3, "final-state_part_in_r²SCAN_eV": -3.28}], "in_r²SCAN": {"bader_charge_without_and_with_the_hole_e": [0.7, -0.38], "species'_gain_of_bader_electrons_with_the_hole": 0.92, "correction_for_the_hole's_images_already_included_eV": -0.01}}, {"line": "C 1s", "atom": "C3", "which_is": "C in Hhfac, bonded to O and 2 C, and to Pd of the surface", "atoms_like_it_with_itself": 1, "bond_lengths_ang": {"O": [1.35], "C": [1.43, 1.52], "surface Pd": [2.16]}, "height_over_the_clean_face's_outermost_heavy_atom_ang": 2.3, "binding_energy_eV": {"r²SCAN": 285.93, "RPBE": 285.87, "PBEsol": 286.0}, "shifts": [{"from": "free Hhfac's C bonded to O and 2 C (the one at 294.33 eV in r²SCAN, 1.31, 1.36 and 1.52 Å from its heavy neighbours)", "eV": {"r²SCAN": -3.12, "RPBE": -3.05, "PBEsol": -2.87}, "initial-state_part_in_r²SCAN_eV": 0.04, "final-state_part_in_r²SCAN_eV": -3.16}], "in_r²SCAN": {"bader_charge_without_and_with_the_hole_e": [0.59, -0.47], "species'_gain_of_bader_electrons_with_the_hole": 0.9, "correction_for_the_hole's_images_already_included_eV": -0.01}}, {"line": "F 1s", "atom": "F4", "which_is": "F in Hhfac, bonded to C", "atoms_like_it_with_itself": 6, "bond_lengths_ang": {"C": [1.35]}, "height_over_the_clean_face's_outermost_heavy_atom_ang": 2.9, "binding_energy_eV": {"r²SCAN": 687.07, "RPBE": 686.99, "PBEsol": 686.95}, "shifts": [{"from": "free Hhfac's F bonded to C (the mean of 6 such atoms, at 694.49 eV in r²SCAN, which lie from 694.41 to 694.63)", "eV": {"r²SCAN": -2.14, "RPBE": -2.19, "PBEsol": -2.1}, "initial-state_part_in_r²SCAN_eV": -0.09, "final-state_part_in_r²SCAN_eV": -2.05}], "in_r²SCAN": {"bader_charge_without_and_with_the_hole_e": [-0.67, 0.04], "species'_gain_of_bader_electrons_with_the_hole": 0.49, "range_of_the_like_atoms'_initial-state_shifts_from_this_one_eV": [-0.19, 0.33], "correction_for_the_hole's_images_already_included_eV": -0.09}}, {"line": "C 1s", "atom": "C5", "which_is": "C in Hhfac, bonded to H and 2 C, and to Pd of the surface", "atoms_like_it_with_itself": 1, "bond_lengths_ang": {"H": [1.09], "C": [1.43, 1.47], "surface Pd": [2.23]}, "height_over_the_clean_face's_outermost_heavy_atom_ang": 2.1, "binding_energy_eV": {"r²SCAN": 284.28, "RPBE": 284.29, "PBEsol": 284.38}, "shifts": [{"from": "free Hhfac's C bonded to H and 2 C", "eV": {"r²SCAN": -2.23, "RPBE": -2.21, "PBEsol": -2.03}, "initial-state_part_in_r²SCAN_eV": 0.91, "final-state_part_in_r²SCAN_eV": -3.14}], "in_r²SCAN": {"bader_charge_without_and_with_the_hole_e": [-0.04, -1.15], "species'_gain_of_bader_electrons_with_the_hole": 0.82, "correction_for_the_hole's_images_already_included_eV": -0.01}}, {"line": "O 1s", "atom": "O6", "which_is": "O in Hhfac, bonded to H and C", "atoms_like_it_with_itself": 1, "bond_lengths_ang": {"H": [1.0], "C": [1.35]}, "hydrogen_bonds": ["donated to O, 1.68 Å from the H"], "height_over_the_clean_face's_outermost_heavy_atom_ang": 2.5, "binding_energy_eV": {"r²SCAN": 532.18, "RPBE": 532.14, "PBEsol": 532.15}, "shifts": [{"from": "free Hhfac's O bonded to H and C", "eV": {"r²SCAN": -2.97, "RPBE": -3.0, "PBEsol": -2.85}, "initial-state_part_in_r²SCAN_eV": -0.26, "final-state_part_in_r²SCAN_eV": -2.71}], "in_r²SCAN": {"bader_charge_without_and_with_the_hole_e": [-1.2, -0.77], "species'_gain_of_bader_electrons_with_the_hole": 0.69, "correction_for_the_hole's_images_already_included_eV": -0.02}}, {"line": "C 1s", "atom": "C7", "which_is": "C in Hhfac, bonded to 3 F and C", "atoms_like_it_with_itself": 2, "bond_lengths_ang": {"F": [1.34, 1.35, 1.35], "C": [1.53]}, "height_over_the_clean_face's_outermost_heavy_atom_ang": 3.0, "binding_energy_eV": {"r²SCAN": 291.16, "RPBE": 290.92, "PBEsol": 290.92}, "shifts": [{"from": "free Hhfac's C bonded to 3 F and C (the one at 298.76 eV in r²SCAN, 1.32, 1.34, 1.35 and 1.54 Å from its heavy neighbours)", "eV": {"r²SCAN": -2.31, "RPBE": -2.33, "PBEsol": -2.23}, "initial-state_part_in_r²SCAN_eV": -0.03, "final-state_part_in_r²SCAN_eV": -2.28}], "in_r²SCAN": {"bader_charge_without_and_with_the_hole_e": [1.85, 0.85], "species'_gain_of_bader_electrons_with_the_hole": 0.66, "range_of_the_like_atoms'_initial-state_shifts_from_this_one_eV": [0.0, 0.32], "correction_for_the_hole's_images_already_included_eV": -0.06}}, {"line": "Pd 3d5/2", "atom": "Pd8", "which_is": "surface Pd bonded to 9 Pd, and to 2 C of the species", "atoms_like_it_with_itself": 1, "bond_lengths_ang": {"Pd": "2.74 to 2.90", "species C": [2.16, 2.23]}, "height_over_the_clean_face's_outermost_heavy_atom_ang": 0.2, "binding_energy_eV": {"r²SCAN": 335.93, "RPBE": 335.84, "PBEsol": 335.81}, "shifts": [{"from": "the substrate's own line", "eV": {"r²SCAN": 0.84, "RPBE": 0.76, "PBEsol": 0.72}, "initial-state_part_in_r²SCAN_eV": 0.46, "final-state_part_in_r²SCAN_eV": 0.38}], "in_r²SCAN": {"bader_charge_without_and_with_the_hole_e": [0.06, 0.23], "correction_for_the_hole's_images_already_included_eV": 0.0}}, {"line": "Pd 3d5/2", "atom": "Pd9", "which_is": "surface Pd bonded to 9 Pd, and to O of the species", "atoms_like_it_with_itself": 1, "bond_lengths_ang": {"Pd": "2.70 to 2.88", "species O": [2.15]}, "height_over_the_clean_face's_outermost_heavy_atom_ang": 0.0, "binding_energy_eV": {"r²SCAN": 335.14, "RPBE": 335.1, "PBEsol": 335.11}, "shifts": [{"from": "the substrate's own line", "eV": {"r²SCAN": 0.05, "RPBE": 0.02, "PBEsol": 0.02}, "initial-state_part_in_r²SCAN_eV": 0.03, "final-state_part_in_r²SCAN_eV": 0.02}], "in_r²SCAN": {"bader_charge_without_and_with_the_hole_e": [0.14, 0.28], "correction_for_the_hole's_images_already_included_eV": 0.0}}, {"line": "Pd 3d5/2", "atom": "Pd10", "which_is": "surface Pd bonded to 9 Pd, and to C of the species", "atoms_like_it_with_itself": 1, "bond_lengths_ang": {"Pd": "2.75 to 2.84", "species C": [2.12]}, "height_over_the_clean_face's_outermost_heavy_atom_ang": 0.1, "binding_energy_eV": {"r²SCAN": 335.73, "RPBE": 335.64, "PBEsol": 335.6}, "shifts": [{"from": "the substrate's own line", "eV": {"r²SCAN": 0.64, "RPBE": 0.55, "PBEsol": 0.51}, "initial-state_part_in_r²SCAN_eV": 0.1, "final-state_part_in_r²SCAN_eV": 0.54}], "in_r²SCAN": {"bader_charge_without_and_with_the_hole_e": [0.06, 0.24], "correction_for_the_hole's_images_already_included_eV": 0.0}}], "agreement_of_the_functionals": {"shifts_whose_sign_they_agree_on": 9, "shifts_whose_sign_they_disagree_on": 0, "other_shifts_within_0.1_eV_of_zero_in_one_or_more": 1, "their_mean_span": "0.16 eV, or 8% of the shifts' mean size"}, "clean_face's_top_atoms'_binding_energies_in_r²SCAN_eV": ["Pd bonded to 9 Pd, 0.0 Å deep: 334.83", "Pd bonded to 12 Pd, 2.2 Å deep: 335.02"], "structure": {"about": "In Å, with z along the outward normal. The atoms with lines are numbered, and the rest of the species and the slab's nearest atoms follow.", "cell_ang": [[11.004, 0.0, 0.0], [-5.502, 9.529, 0.0], [0.0, 0.0, 22.0]], "atoms": ["O1 0.00 0.00 0.00", "C2 -1.03 0.84 0.03", "C3 -2.57 -1.14 0.27", "F4 -1.79 2.93 0.90", "C5 -2.38 0.27 0.09", "O6 -1.56 -1.99 0.52", "C7 -0.79 2.03 0.97", "Pd8 -2.74 -0.77 -1.85", "Pd9 0.14 -0.74 -2.01", "Pd10 -1.28 1.62 -1.92", "C -3.82 -1.61 0.99", "F -4.89 -0.84 0.72", "F -3.61 -1.54 2.31", "F -4.13 -2.88 0.70", "F -0.74 1.59 2.24", "F 0.36 2.66 0.71", "H -3.20 0.92 0.35", "H -0.72 -1.46 0.40", "Pd -4.09 1.67 -2.03", "Pd 0.07 -2.28 -4.24", "Pd 2.85 -0.74 -2.04", "Pd 1.46 -3.14 -2.02", "Pd -5.47 -0.73 -2.04", "Pd 1.44 0.08 -4.29", "Pd 0.07 4.02 -2.04", "Pd -4.08 -3.15 -2.04", "Pd 1.49 1.67 -2.04", "Pd -1.30 -3.15 -1.99", "Pd -2.67 4.02 -2.01", "Pd -1.33 0.07 -4.25", "Pd -2.69 -2.27 -4.22", "Pd 0.05 2.45 -4.26", "Pd -2.67 2.46 -4.25", "Pd -4.06 0.08 -4.25"]}, "run_times": ["the ground state of a slab in VASP, in PBEsol and then RPBE and then r²SCAN (79 atoms): 2,602 s on 16 vCPUs (Intel Xeon).", "a core hole of a slab in VASP, in PBEsol and then RPBE and then r²SCAN, 10 runs (79 atoms): 1,730 to 2,789 s each on 16 vCPUs (AMD EPYC, Intel Xeon)."]}